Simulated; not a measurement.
{"formula": "Ge3TeSe2", "space_group": "P3m1", "property": "point defect", "of": {"defect": "F on Se's site", "site": ["Se", "1c", "2/3", "1/3", 0.1246]}, "method": {"name": "HSE06 supercell at one k-point, with the atoms held where r²SCAN+rVV10 left them after a search in PBEsol, and corrected for its size", "program": "VASP 6.6.1, with our DFT code for the band gap and the permittivities, our DFT code for the step to the valence-band top, and pydefect 0.10.1 for the correction", "known_error": "Twenty donors' levels were 0.13 eV from measured ones on average, but the eight deeper than 0.1 eV were 0.3 off and the worst 1.2. Any check of this hybrid's levels against measurement, here or in the notes, used r²SCAN's step from the supercell's highest filled level to the valence-band top. None was repeated with the hybrid's own step, which is used here. That step is calculated in our DFT code, and is taken to be the same in VASP."}, "notes": ["Charges from +1 to −1 were calculated, in a supercell of 54 atoms whose images lie 12.0 Å apart. There, at one mean-value k-point, away from Γ, VASP relaxed twelve defect structures with PBEsol, and then, with r²SCAN+rVV10, the best at each charge that the defect held. A relaxation stops, often at its first step in the second functional, once it is predicted to gain under 4 meV more in the first or 8 meV in the second, and that gain is counted. One that runs out of steps may have up to 50 meV left. The size correction (after Kumagai and Oba) uses a static permittivity of 35 to 99 by axis. Of two sites it is on the one that is lowest at a charge of +1, by 0.25 eV in PBEsol. Its other charges were started only there, and on another site its levels may differ.", "Only the nearest neighbours are listed, so longer bonds may be left out.", "The remaining notes are on the crystal's structure and ground state.", "Without spin–orbit coupling, a narrow gap in r²SCAN+rVV10 of a compound of Sb, Te, Hg or Tl can be too wide as well as too narrow.", "With spin–orbit coupling a gap in r²SCAN+rVV10 is usually too narrow, so it needn't be nearer the real one than the gap without."], "caution": "Some of these results are doubtful; see the notes after them.", "structure": {"cell": {"a": 4.007, "c": 10.456}, "sites": [["Ge", "1a", 0, 0, 0], ["Ge", "1b", "1/3", "2/3", 0.323], ["Ge", "1c", "2/3", "1/3", 0.6801], ["Te", "1a", 0, 0, 0.4702], ["Se", "1b", "1/3", "2/3", 0.8038], ["Se", "1c", "2/3", "1/3", 0.1246]], "relaxed_in": "r²SCAN+rVV10", "starting_structure": "a calculated one from the Open Quantum Materials Database"}, "values": {"host_band_gap_eV": 0.69, "stable_charges": [1, -1], "further_charges_may_be_stable": true, "transition_levels": [{"charges": "+1/-1", "above_valence_band_eV": 0.64, "below_conduction_band_eV": 0.06}]}, "ground_state": {"method": "r²SCAN+rVV10", "program": "our DFT code", "energy_above_hull_meV_per_atom": 55, "magnetic_order": "none"}, "notes_on_the_results": {"notes": ["VASP then ran HSE06 on three of the defect's structures and on the perfect cell, with the atoms held. Those are the states that were stable in r²SCAN or might become so, and the hybrid hasn't tested any other charge. The valence-band top is the perfect cell's highest level, moved by HSE06's own step from its k-point to the true top, and the gap of 0.7 eV is HSE06's by our DFT code. These values leave out spin–orbit coupling, which narrows the ground state's gap by 0.12 eV. The step from the perfect cell's highest filled level to the valence-band top is 0.16 eV, by two HSE06 runs in our DFT code on r²SCAN+rVV10's structures: the perfect supercell at its one k-point, and the crystal's own cell on a k-mesh. Having only one k-point shifts that level, usually downwards through the exact exchange, and counting the step from it cancels that error.", "As the Fermi level rises through the gap, the defect's charge goes from +1 to −1. (+1/−1) lies 0.64 eV above the valence-band top and 0.06 eV below the conduction-band bottom. It takes more than one electron at once, but there the charge 0 lies 0.06 eV higher by a hydrogen-like estimate, so near that a negative U isn't shown.", "Counting from the valence-band top, the study from r²SCAN+rVV10's energies, in the same gap, has (+1/−1) at 0.53 eV.", "At a charge of +1, it has 3 Ge at 1.90 to 3.15 Å, where Se had 6 Ge at 2.66 to 3.11 Å (of which 3 Ge are now 3.25 to 3.76 Å away), and lies 0.7 Å off the site. At a charge of −1, it has 4 Ge at 1.89 to 3.21 Å, where Se had 6 Ge at 2.66 to 3.11 Å (of which 2 Ge are now 2.88 to 3.80 Å away), and lies 1.0 Å off the site, and one Ge atom has moved 1.1 Å towards the defect's site.", "The level (+1/−1) lies so near the conduction-band bottom that the charge −1 may not be stable."]}, "run_times": {"this_property": ["Our DFT code, r²SCAN single point, 2 runs (6 atoms): 5 s (72 k-points) and 8 s (243 k-points) on 4 vCPUs.", "Our DFT code, r²SCAN single point with band energies (6 atoms, 192 k-points, bands at 124 k-points): 11 s on 16 vCPUs (Intel Xeon).", "Our DFT code, r²SCAN single point with band energies, 2 runs (6 atoms, 192 k-points): 6 s (bands at 15 k-points) and 14 s (bands at 39 k-points) on 4 vCPUs.", "Our DFT code, HSE06 single point with band energies, 2 runs (6 atoms, 144 k-points): 58 s (bands at 1 k-point) and 1.9 min (bands at 5 k-points) on 16 vCPUs.", "Our DFT code, r²SCAN single point with band energies (6 atoms, 144 k-points, bands at 4 k-points): 9 s on 4 vCPUs (Intel Xeon Platinum 8488C).", "Our DFT code, r²SCAN DFPT Γ-point phonons, permittivity and Born charges with their ground state (6 atoms, 243 k-points, 1,125-point k-mesh for the density and further k-points of its own for the field's response): 12 min on 4 vCPUs (Intel Xeon Platinum 8488C).", "pydefect, finite-size charge corrections, 13 runs: 2 to 3 s each on 4 vCPUs, summing to 33 s.", "Our DFT code, HSE06 single point of the perfect supercell for the step to the valence-band top (54 atoms, 1 k-point): 16 s on 16 vCPUs (Intel Xeon).", "Our DFT code, HSE06 single point with band edges for the step to the valence-band top (6 atoms, 147 k-points): 78 s on 16 vCPUs (Intel Xeon).", "Its runs, timed or not, include those on the perfect crystal, and the semilocal search for the defect's structures."]}}